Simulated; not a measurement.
{"material": "amorphous Sb₂₄Te₇₆", "family": "selector and phase-change alloys", "design": {"base": "Te", "second": "Sb", "second_percent": 24, "third": null, "third_percent": 0, "fourth": null, "fourth_percent": 0}, "nominal_atomic_percent": {"Sb": 24.0, "Te": 76.0}, "method": "One cell of this glass. A learned potential (a NEP) made a melt of about 100 atoms at 1400 K. The DFT code then cooled it on r²SCAN+rVV10's own forces, from 1200 to 300 K at 14 K/ps under 0.3 GPa, at Γ, with large-core PAW datasets, a cutoff of 300 eV, a smearing of 0.15 eV, steps of 12 fs and a loose convergence of the electrons. It then relaxed the atoms and the volume at 0 K, with its usual datasets. One cell's values scatter about the glass's. The load was chosen to bring six trial glasses near their measured densities when a learned potential cooled them. So fast a quench leaves more disorder than a real glass has, and the composition may really crystallise or unmix. The DFT code calculated the cells in r²SCAN+rVV10 at Γ, without spin. A cell counts as relaxed if no force is over 0.15 eV/Å. A learned potential proposes how the ions follow a strain or a field, and directions in which it slides are pinned. That can leave one cell's modulus a fifth too high. The moduli are Voigt's averages, an upper bound. Neighbours are counted within 0.4 Å of the sum of their covalent radii but not across four-membered rings, and their means are over the atoms. The mean bond length averages each kind of bond's median. The formation energy is from the elements' crystals, in the same build and at the same cutoff but on their own k-meshes, with no correction. The electrons' responses are plain r²SCAN's. ε∞ and the Born charges are by perturbation theory, on a shifted 2×2×2 mesh. The spectrum is the DFT code's, of independent electrons on a 2×2×2 mesh, with the empty bands raised by HSE06's shift. Tauc's line is fitted where α is 100,000 to 400,000 per cm. The index is at 1550 nm, from that spectrum alone. The index leaves out the defects' absorption, below the Tauc gap or under 0.25 eV in r²SCAN. From that cut up to the foot of the range of Tauc's fit, or to 0.2 eV above the cut if that is higher, ε₂ is capped by a curve of Tauc's form, (1 − cut/E)², which is scaled to meet the spectrum there, so that ε₂ falls to zero with no step. That shape is a choice. The cut, and the share of ε₂ that the cap keeps, are the whole glass's. A nearly gapless cell's index can be a fifth from the others'. In plain r²SCAN this cell's gap is 0.59 eV at Γ, but 0.44 eV on the spectrum's mesh, so a gap at Γ overstates its band gap.", "check_against_measurements": "None of these values has been checked against measurements.", "atoms_in_the_cell": {"Sb": 24, "Te": 76}, "density_g_per_cm3": 5.745, "youngs_modulus_gpa": null, "mean_coordination": 2.44, "mean_bond_length_angstrom": 2.86, "formation_energy_ev_per_atom": 0.049, "static_dielectric_constant": 36.57, "refractive_index": 4.625, "tauc_gap_ev": 0.727, "bulk_modulus_gpa": null, "shear_modulus_gpa": null, "electronic_dielectric_constant": 18.689, "hse06_gap_between_levels_at_gamma_ev": 0.86, "failures": [], "structure_relaxed_by_dft": {"cubic_cell_side_angstrom": 15.394, "positions_angstrom": {"Sb": [[13.821, 14.061, 1.141], [3.816, 4.399, 11.39], [3.675, 9.502, 0.716], [6.485, 8.553, 13.223], [4.408, 6.065, 3.688], [7.532, 9.162, 2.195], [9.739, 1.976, 2.897], [12.144, 1.906, 6.278], [1.096, 4.435, 8.433], [9.192, 4.618, 10.493], [10.74, 4.57, 14.178], [0.086, 8.016, 11.033], [4.077, 11.677, 5.371], [13.808, 8.068, 14.918], [2.635, 15.176, 12.03], [0.486, 10.502, 4.624], [6.576, 14.182, 8.882], [8.252, 9.827, 6.655], [7.95, 1.188, 14.826], [12.026, 1.632, 11.313], [11.25, 9.513, 9.531], [6.702, 12.391, 14.997], [9.105, 11.217, 11.479], [7.004, 2.434, 6.799]], "Te": [[5.673, 11.141, 7.626], [3.873, 7.197, 11.674], [7.246, 0.125, 2.031], [0.71, 9.489, 13.513], [12.924, 12.732, 5.986], [11.732, 3.839, 4.056], [0.812, 0.684, 0.019], [4.557, 1.892, 4.545], [2.188, 3.553, 13.553], [5.153, 13.463, 11.323], [2.532, 12.747, 10.616], [5.363, 11.576, 1.975], [11.597, 0.027, 8.939], [2.712, 14.123, 3.248], [2.172, 7.264, 14.3], [3.047, 14.429, 14.782], [12.048, 11.672, 0.549], [9.369, 7.315, 8.786], [15.135, 0.052, 12.663], [11.244, 11.69, 4.023], [8.285, 3.901, 4.452], [5.656, 7.462, 0.826], [4.03, 4.844, 6.232], [1.654, 1.348, 2.796], [11.466, 0.299, 0.487], [9.382, 6.968, 2.537], [7.008, 7.782, 4.603], [10.491, 6.024, 6.593], [13.592, 9.756, 1.84], [12.139, 9.653, 13.352], [7.574, 15.183, 5.936], [1.579, 12.08, 6.625], [4.419, 7.385, 7.376], [14.583, 6.319, 4.585], [10.971, 8.539, 5.387], [13.334, 2.423, 0.249], [5.802, 3.559, 2.843], [8.96, 13.465, 1.242], [8.573, 3.797, 0.444], [4.282, 14.725, 7.248], [8.526, 10.275, 14.494], [5.769, 6.378, 9.533], [11.276, 13.698, 12.69], [9.664, 11.676, 8.555], [15.25, 4.275, 12.238], [8.486, 13.933, 11.895], [3.542, 1.469, 8.87], [4.482, 10.549, 13.566], [14.251, 2.58, 2.863], [0.826, 7.466, 6.578], [12.778, 7.352, 11.793], [0.611, 6.79, 2.292], [6.992, 9.632, 10.599], [11.644, 6.31, 0.877], [0.221, 3.023, 6.112], [13.095, 11.904, 10.834], [13.984, 14.028, 9.144], [13.571, 15.153, 4.636], [3.058, 9.14, 4.367], [12.027, 4.236, 10.132], [2.374, 4.69, 2.122], [0.824, 0.682, 7.44], [5.295, 1.828, 14.041], [1.01, 12.191, 2.262], [9.313, 2.064, 11.96], [14.133, 13.11, 13.872], [9.623, 2.945, 7.831], [6.356, 1.573, 9.697], [8.54, 11.831, 4.653], [10.279, 15.383, 5.088], [6.181, 4.261, 12.96], [15.263, 10.345, 9.484], [9.325, 6.508, 12.734], [15.361, 2.386, 10.096], [14.376, 6.329, 8.368], [12.912, 9.36, 7.263]]}}, "notes_on_the_results": {"why_null": "Values of youngs_modulus_gpa, bulk_modulus_gpa and shear_modulus_gpa that aren't known to be sound are left out."}, "run_times": ["melt and quench on a learned NEP in LAMMPS, and an anneal on PET-MAD-S 1.6, of which only 4 hot melts are used here, 6 runs (100 atoms): 1,044 to 1,622 s each on 4 vCPUs (AMD EPYC).", "r²SCAN+rVV10 dynamics in the DFT code, for one of a quench's four stages, 16 runs (100 atoms): 2,402 to 10,205 s each on 16 vCPUs (AMD EPYC, Intel Xeon).", "r²SCAN+rVV10 relaxation, 4 runs (100 atoms): 96 to 451 s each on 8 vCPUs (AMD EPYC, Intel Xeon).", "r²SCAN+rVV10 elastic constants in the DFT code, with the ions' moves proposed by the learned potential PET-MAD-S 1.6, 4 runs (100 atoms): 241 to 553 s each on 16 vCPUs (AMD EPYC, Intel Xeon).", "r²SCAN optical spectrum and HSE06 levels in the DFT code, 4 runs (100 atoms): 190 to 522 s each on 16 vCPUs (Intel Xeon).", "r²SCAN response to a field in the DFT code, 4 runs (100 atoms): 813 to 1,575 s each on 16 vCPUs (Intel Xeon).", "r²SCAN+rVV10 force constants in the DFT code, along moves proposed by the learned potential PET-MAD-S 1.6, 4 runs (100 atoms): 143 to 424 s each on 16 vCPUs (AMD EPYC, Intel Xeon)."]}